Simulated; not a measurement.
{"what": "Modifying a surface, as before an etch: added F, on bare Cu(111)", "coverage": "4 F atoms in the cell, which is 6.1 per nm², or 1/3 for each (1×1) cell of the unreconstructed face", "series": "The coverage changes, through 1, 3, 4, 6, 9, 12 and 18 in the cell.", "method": "Plane-wave PAW DFT in our DFT code, with a smooth cutoff centred on 570 eV, a shifted 4×4 mesh, a dipole correction, and Gaussian smearing of 0.2 eV, extrapolated to zero. Slabs and gases were relaxed in r²SCAN+rVV10. RPBE and rev-vdW-DF2 are single points on the r²SCAN+rVV10 structures and lattice, and of those only rev-vdW-DF2 has dispersion. The cell keeps the untreated lattice, so a modified layer can be strained. Energies have no zero-point, thermal or spin–orbit terms, and none is a barrier. Each slab's energy had a search for lower electronic states, spin-polarised ones included. Each gas is the lowest of a few shapes, in each functional's own lowest spin, which needn't be the measured ground state.", "starting_surface": "Cu₆₀, over 65.9 Å². The slab was cut from the bulk crystal, with 5 atomic layers. The lowest 2 are held at the bulk's places.", "search": "Basin hopping with short anneals, on the learned potentials PET-MAD-XS and PET-MAD-S (1.6), which have no spin, tried 9,162 structures, with the added atoms on the surface, in its bonds and beneath it. The lowest structures with other added elements were also tried here, first on a learned potential. The surface's own atoms could move, but none was added or lost. A structure didn't count if a molecule had come off, if two like added atoms had bonded, if one lay among the held atoms, or if it stood over 6 Å above the starting top. DFT calculated 16 of them and relaxed 8, with PET-MAD-S choosing the optimiser's steps. DFT ranked them without spin, apart from the few that had a search for lower states, and then tried 4 of the others again with spin. The lowest in this cell needn't be the real surface's form, nor one that it can reach.", "known_errors": "This kind's check against measurements passed for structures, and missed for energies and levels. In r²SCAN+rVV10, 25 bond lengths of adatoms on metals, Si and Ge were off by a mean 1.3% (0.03 Å), and the commonest site was right in all 30 layers, though for I on Ni(100) the lowest structure was a rebuilt one, and not the measured overlayer. It overbound H, O, Cl and I on metals by a mean 12% of the bond to the free atom (0.41 eV in 14 cases, against a mark of 8%), and by 28% in the four with a halogen. On those 14, rev-vdW-DF2 erred by 12% and RPBE by 5%. They take the lowest calculated coverage, which can be below the measured one. In r²SCAN+rVV10, eight changes of a work function, ionisation energy or electron affinity were off by a mean 38% (0.51 eV, against a mark of 25%), and 11 of 12 measured signs were right. The largest error was 87% (2.6 eV), for O on diamond, where the search found a rebuilt layer that the real surface needn't have. Against nine measured enthalpies of reactions among main-group gases, the bare electronic energies were off by a mean 2% (0.16 eV) in r²SCAN+rVV10, 8% in RPBE, 5% in rev-vdW-DF2 and 2% in HSE06. Against four of tungsten's fluorides, which also lack spin–orbit coupling, r²SCAN+rVV10 overbound by a mean 7% (0.9 eV). Removal energies haven't been checked against measurements, and aren't etch rates. They can jump by several eV between coverages, with how well the hole heals. Of about 1,600 whose remaining atoms another calculation also reached, a fifth were over 10% lower with the rest in its lowest known form. RPBE's removal energies can be far below the others'. In one test each on Si, TiN and HfO₂, relaxing the slabs in RPBE at its own volume raised them by 1, 5 and 19% (up to 0.65 eV), which closed under a fifth of that difference. A second search, twice as hard and from another seed, ended over 0.05 eV a cell above or below the first in 3 of 78 plain overlayers, and in 33 of 76 rebuilt layers. Those 33 differed by a median 3% of the mean reaction energy (0.04 eV), and four by over 10%. On the same structures and one k-point, VASP differed from our DFT code by a mean 0.7% in both 173 reaction energies (0.01 eV) and 100 removal energies (0.03 eV).", "lowest_structure_in_r²SCAN+rVV10": "The added atoms lie on the surface, and break none of its back bonds.", "reaction_energies_eV (negative is downhill)": [{"reaction": "1/2 F₂(g) → F(surface)", "mean_from_the_starting_surface": {"r²SCAN+rVV10": -3.18, "RPBE": -2.44, "rev-vdW-DF2": -2.8}, "methods_on_its_sign": "they agree", "mean_from_3_to_4_in_the_cell": {"r²SCAN+rVV10": -3.16, "RPBE": -2.48, "rev-vdW-DF2": -2.81}}, {"reaction": "F(g) → F(surface)", "mean_from_the_starting_surface": {"r²SCAN+rVV10": -4.05, "RPBE": -3.42, "rev-vdW-DF2": -3.98}, "methods_on_its_sign": "they agree"}, {"reaction": "HF(g) → F(surface) + 1/2 H₂(g)", "mean_from_the_starting_surface": {"r²SCAN+rVV10": -0.37, "RPBE": 0.26, "rev-vdW-DF2": -0.09}, "methods_on_its_sign": "they disagree, though the two with dispersion agree"}], "taking_off_an_atom": {"about": "The energy to take one atom of the surface into the gas, alone or with ligands from within 5 Å. PET-MAD-S ranked up to 12 unlike atoms that have enough within that reach, mostly with only their own and the nearest others, and DFT relaxed what the easiest of those left behind. That had no further search, so each value is an upper bound on its reaction's energy in this cell. A lone atom was taken from a modified site. Bonds and moves are net changes, since a like atom can drop into the hole. Only these products were tried.", "from_this_surface": [{"leaves_as": "Cu(g)", "its_unpaired_electrons_in_r²SCAN+rVV10": 1, "energy_eV": {"r²SCAN+rVV10": 4.62, "RPBE": 3.16, "rev-vdW-DF2": 3.92}, "methods_on_the_sign": "they agree", "bonds_cut": {"Cu–Cu": 9, "Cu–F": 1}, "atoms_tried": 1, "largest_move_of_the_rest_Å": 0.19}, {"leaves_as": "CuF(g)", "its_unpaired_electrons_in_r²SCAN+rVV10": 0, "energy_eV": {"r²SCAN+rVV10": 4.51, "RPBE": 2.69, "rev-vdW-DF2": 3.64}, "methods_on_the_sign": "they agree", "bonds_cut": {"Cu–Cu": 9, "Cu–F": 2}, "its_ligands": "It had 1 of its 1 ligand already.", "atoms_tried": 1, "largest_move_of_the_rest_Å": 0.22, "with_the_rest_in_its_lowest_known_form": {"about": "Another calculation reached a lower structure of the remaining atoms, by taking Cu off the surface with added F (3 in the cell). Getting there from this one may take several hops, which weren't calculated.", "energy_eV": {"r²SCAN+rVV10": 4.28, "RPBE": 2.43, "rev-vdW-DF2": 3.41}}}, {"leaves_as": "CuF₂(g)", "its_unpaired_electrons_in_r²SCAN+rVV10": 1, "energy_eV": {"r²SCAN+rVV10": 4.62, "RPBE": 2.61, "rev-vdW-DF2": 3.82}, "methods_on_the_sign": "they agree", "bonds_cut": {"Cu–Cu": 9, "Cu–F": 5}, "its_ligands": "It had 1 of its 2 ligands, and took 1 from other atoms.", "atoms_tried": 1, "largest_move_of_the_rest_Å": 0.09, "with_the_rest_in_its_lowest_known_form": {"about": "Another calculation reached a lower structure of the remaining atoms, by taking CuF off the surface with added F (3 in the cell). Getting there from this one may take several hops, which weren't calculated.", "energy_eV": {"r²SCAN+rVV10": 4.45, "RPBE": 2.45, "rev-vdW-DF2": 3.66}}}], "from_the_starting_surface": [{"leaves_as": "Cu(g)", "its_unpaired_electrons_in_r²SCAN+rVV10": 1, "energy_eV": {"r²SCAN+rVV10": 5.08, "RPBE": 3.77, "rev-vdW-DF2": 4.41}, "methods_on_the_sign": "they agree", "bonds_cut": {"Cu–Cu": 9}, "atoms_tried": 1, "largest_move_of_the_rest_Å": 0.04}]}, "the_modified_layer": {"about": "All in r²SCAN+rVV10, as means over each group. For the surface's own atoms, two numbers are the values before and after the modification. Bonds are judged by distance. A back bond joins two of the starting surface's atoms, other than H and terminal groups, and counts as broken once it's 25% longer or another atom has gone into it. ICOHP (more negative for a stronger covalent bond, and not a bond energy) and the bond order ICOBI come from our DFT code's own, still provisional projection, and compare only between bonds of the same elements. Bader's charges are left out where their basins are in doubt. Löwdin's depend on the projection, and show only trends.", "added_atoms": [{"atoms": "4 F, bonded to 3 Cu, in an fcc hollow", "height_over_those_Å": 1.41, "Bader_charge_e": -0.7, "Löwdin_charge_e": -0.66, "F–Cu": {"length_Å": 2.05, "ICOHP_eV": -1.07, "ICOBI": 0.11}}], "lowest_and_highest_added_atom_over_the_starting_top_Å": [1.39, 1.39], "mean_distance_to_the_nearest_like_added_atom_Å": {"F": 4.36}, "the_surface's_atoms": [{"atoms": "12 Cu, bonded to 1 F of the added atoms", "rise_Å": -0.02, "Bader_charge_e": [-0.03, 0.21], "change_of_Löwdin_charge_e": 0.19, "back_bonds_an_atom": {"before": 9.0, "kept": 9.0}, "kept_back_bonds": {"to": "Cu", "length_Å": [2.513, 2.508], "ICOHP_eV": [-0.86, -0.8], "ICOBI": [0.123, 0.115]}}], "broken_back_bonds_in_the_cell": 0}, "levels_eV": {"work_function_before_and_after": {"r²SCAN+rVV10": [4.95, 5.89], "RPBE": [4.66, 5.59], "rev-vdW-DF2": [5.06, 6.02]}, "its_change": {"r²SCAN+rVV10": 0.94, "RPBE": 0.93, "rev-vdW-DF2": 0.96}}, "other_structures": {"others_that_r²SCAN+rVV10_relaxed_to_within_0.01_to_0.2_eV_a_cell": 6, "some_with_other_sites_or_bonds (which needn't be the next lowest)": [{"r²SCAN+rVV10_energy_above_this_one_eV_a_cell": 0.1, "added_atoms": "4 F bonded to 3 Cu. Broken bonds of the surface's own: 12. New ones: 12."}, {"r²SCAN+rVV10_energy_above_this_one_eV_a_cell": 0.17, "added_atoms": "4 F bonded to 3 Cu. Broken bonds of the surface's own: 20. New ones: 20."}]}, "structure": {"about": "Relaxed in r²SCAN+rVV10, in Cartesian Å, and without its 36 deepest atoms.", "cell": [[8.721, 0.0, 0.0], [-4.36, 7.553, 0.0], [0.0, 0.0, 28.0]], "added": ["F 0.00 7.55 11.59", "F 4.36 7.55 11.59", "F 6.54 3.77 11.59", "F 2.18 3.77 11.59"], "others": ["Cu -0.75 6.26 10.18", "Cu 3.61 6.26 10.18", "Cu 5.79 2.48 10.18", "Cu -2.87 7.55 10.18", "Cu -0.69 3.77 10.18", "Cu 1.43 2.48 10.18", "Cu 1.49 7.55 10.18", "Cu 3.67 3.77 10.18", "Cu 1.43 5.06 10.18", "Cu 3.61 1.29 10.18", "Cu 5.79 5.06 10.18", "Cu 7.97 1.29 10.18", "Cu -1.47 7.55 8.16", "Cu 0.73 6.28 8.16", "Cu 2.89 7.55 8.16", "Cu 5.09 6.28 8.16", "Cu 7.27 2.50 8.16", "Cu 0.71 3.77 8.16", "Cu 5.09 1.26 8.16", "Cu 2.91 2.50 8.16", "Cu 5.07 3.77 8.16", "Cu 2.91 5.04 8.16", "Cu -1.45 5.04 8.16", "Cu 0.73 1.26 8.16"]}, "run_times": ["r²SCAN+rVV10 relaxation of the starting surface in our DFT code, with other functionals' single points (60 atoms): 831 s on 16 vCPUs (AMD EPYC).", "r²SCAN+rVV10 relaxations of a gas in our DFT code, with other functionals' single points, 7 runs (1 to 3 atoms): 29 to 1,851 s each on 8 vCPUs (AMD EPYC, Intel Xeon).", "relaxations with the treatment undone, on the learned potential PET-MAD-S (1.6): 25 s on 32 vCPUs (Intel Xeon 6975P-C).", "r²SCAN+rVV10 relaxations of the surfaces that products leave behind, in our DFT code, with other functionals' single points, 2 runs (59 to 63 atoms): 465 to 4,383 s each on 32 vCPUs (AMD EPYC, Intel Xeon).", "basin hopping on the learned potentials PET-MAD-XS and PET-MAD-S (1.6), 2 runs (64 atoms): 576 to 841 s each on 16 vCPUs (AMD EPYC).", "r²SCAN+rVV10 relaxations of a coverage's candidates in our DFT code, with other functionals' single points, 2 runs (64 atoms): 1,272 to 1,294 s each on 32 vCPUs (AMD EPYC).", "relaxations with a learned potential, and not DFT (64 atoms): 1 s on one shared H100."]}